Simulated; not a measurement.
{"material": "MgPdSb", "structure_type": "space group F-43m", "space_group": "F-43m (216)", "method": "Plane-wave PAW DFT, on a perfect, fully ordered crystal. r²SCAN, PBEsol and RPBE each relaxed it at 0 K within its space group, and searched its primitive cell for a lower electronic or magnetic state. Each keeps its own lattice. The main method is r²SCAN, whose lattice and moments any further method takes, with no such search. Spin–orbit coupling is left out unless it's named. Each film or square line is a flawless single crystal at 295 K, with the bulk's bands, and with walls that are assumed to scatter every electron diffusely. Grain boundaries, liners, surface states and confinement are left out, so the narrowest widths only show that model's limit. It's solved in the relaxation-time approximation, in which each state takes the transport time of the nearest patch of the Fermi surface in the bulk's full Boltzmann solution for scattering by phonons. A mean is over 192 evenly spread orientations, as for long grains in series.", "lab_check": "This model passed its lab check on elemental metals' films. With diffuse faces the main method differed from 16 measured rises in resistivity of thin single-crystal films, of 6 elemental metals and nearly all from one laboratory, by 39% on average (12 too low), where our limit for passing is 50%, and gave about half of the one magnet's. It differed from 12 less certain values by a factor of 1.5 on average. An earlier study of this model missed a stricter limit on more films. Lines are unchecked. No compound has a firm check.", "conventional_cell_by_method": {"r²SCAN": {"a_A": 6.2939}, "PBEsol": {"a_A": 6.267}, "RPBE": {"a_A": 6.409}}, "primitive_cell_in_r²SCAN": {"vectors_A": [[0.0, 3.147, 3.147], [3.147, 0.0, 3.147], [3.147, 3.147, 0.0]], "fractional_sites": [["Mg", 0.0, 0.0, 0.0], ["Pd", 0.25, 0.25, 0.25], ["Sb", 0.5, 0.5, 0.5]]}, "largest_difference_from_a_fuller_solution_on_the_Cartesian_axes_at_5_to_20_nm_percent": {"r²SCAN": 0.5, "PBEsol": 0.7, "RPBE": 0.6, "r²SCAN with spin–orbit coupling": 0.4}, "widths_nm": [2, 3, 4, 5, 7, 10, 15, 20, 30, 50], "mean_resistivity_uohm_cm": {"r²SCAN": {"bulk": 10.3, "film": [34.9, 27.5, 23.6, 21.1, 18.1, 15.8, 13.9, 12.9, 12.0, 11.2], "line": [65.6, 47.4, 38.2, 32.6, 26.2, 21.3, 17.5, 15.6, 13.7, 12.2]}, "PBEsol": {"bulk": 9.83, "film": [34.0, 26.7, 22.9, 20.5, 17.5, 15.3, 13.4, 12.5, 11.5, 10.8], "line": [64.4, 46.4, 37.4, 31.9, 25.5, 20.7, 16.9, 15.1, 13.2, 11.8]}, "RPBE": {"bulk": 12.3, "film": [38.3, 30.4, 26.2, 23.6, 20.5, 18.0, 16.0, 15.0, 14.1, 13.3], "line": [70.0, 51.0, 41.3, 35.5, 28.8, 23.7, 19.7, 17.7, 15.8, 14.3]}, "r²SCAN with spin–orbit coupling": {"bulk": 10.9, "film": [37.0, 29.1, 24.9, 22.3, 19.2, 16.7, 14.7, 13.7, 12.7, 12.0], "line": [69.0, 49.9, 40.2, 34.4, 27.6, 22.5, 18.5, 16.5, 14.5, 13.0]}}, "least_and_most_of_the_orientations_tried_in_r²SCAN_uohm_cm": {"film": {"5 nm": [18.7, 23.2], "10 nm": [14.8, 16.6], "20 nm": [12.6, 13.2]}, "line": {"5 nm": [27.4, 35.3], "10 nm": [19.3, 22.4], "20 nm": [14.9, 16.0]}}, "by_top_face_in_r²SCAN_uohm_cm": {"(001), with the current along [110]": {"film": {"5 nm": 21.1, "10 nm": 16.0, "20 nm": 13.1}, "line": {"5 nm": 34.7, "10 nm": 22.0, "20 nm": 15.7}}, "(001), with the current at right angles to [110]": {"film": {"5 nm": 21.1, "10 nm": 16.0, "20 nm": 13.1}, "line": {"5 nm": 34.7, "10 nm": 22.0, "20 nm": 15.7}}, "(110), with the current along [1-10]": {"film": {"5 nm": 18.7, "10 nm": 14.8, "20 nm": 12.6}, "line": {"5 nm": 34.7, "10 nm": 22.0, "20 nm": 15.7}}, "(110), with the current at right angles to [1-10]": {"film": {"5 nm": 18.8, "10 nm": 14.9, "20 nm": 12.7}, "line": {"5 nm": 30.1, "10 nm": 20.6, "20 nm": 15.4}}, "(111), with the current along [10-1]": {"film": {"5 nm": 23.2, "10 nm": 16.5, "20 nm": 13.2}, "line": {"5 nm": 35.3, "10 nm": 22.4, "20 nm": 16.0}}, "(111), with the current at right angles to [10-1]": {"film": {"5 nm": 23.2, "10 nm": 16.5, "20 nm": 13.2}, "line": {"5 nm": 32.6, "10 nm": 21.2, "20 nm": 15.5}}}, "mean_resistivity_of_a_10_nm_line": {"range_across_methods_as_percent_of_their_mean": 14.0, "over_copper's_in_the_same_functional": {"r²SCAN": 2.62, "PBEsol": 2.58, "RPBE": 2.73, "r²SCAN with spin–orbit coupling": 2.77}}, "mean_resistivity_of_a_5_nm_line": {"range_across_methods_as_percent_of_their_mean": 11.0, "over_copper's_in_the_same_functional": {"r²SCAN": 2.25, "PBEsol": 2.22, "RPBE": 2.3, "r²SCAN with spin–orbit coupling": 2.37}}, "run_times": ["r²SCAN relaxation of the crystal, with a search for lower electronic states, in the DFT code (3 atoms): 27 s on 32 vCPUs (Intel Xeon).", "PBEsol relaxation of the crystal, with a search for lower electronic states, in the DFT code (3 atoms): 18 s on 32 vCPUs (AMD EPYC).", "RPBE relaxation of the crystal, with a search for lower electronic states, in the DFT code (3 atoms): 35 s on 32 vCPUs (AMD EPYC 9755).", "r²SCAN phonons and phonon-limited resistivity, in the DFT code (3 atoms): 39 s on one H100.", "PBEsol phonons and phonon-limited resistivity, in the DFT code (3 atoms): 34 s on one H100.", "RPBE phonons and phonon-limited resistivity, in the DFT code (3 atoms): 46 s on one H100.", "r²SCAN with spin–orbit coupling phonons and phonon-limited resistivity, in the DFT code (3 atoms): 72 s on one H100."]}